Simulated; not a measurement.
{"formula": "TaSb3S8", "space_group": "R-3m", "property": "optical response and colour of a metal", "method": {"name": "r²SCAN+rVV10", "program": "dft", "known_error": "In our tests on 21 metals, its reflectance near 633 nm missed the measured one by 4 percentage points in the median, but by 19 to 28 in copper, TiN and AuAl₂, and in an earlier test by 38 in VN."}, "notes": ["The spectrum is that of independent particles, without local fields or spin–orbit coupling. The free electrons' damping isn't calculated, but taken as 0.1 eV. The transitions between bands are smeared by 0.1 eV, and their lifetimes, which would smooth peaks and dips, are left out.", "A reflectance is a flat surface's at normal incidence, and the colour is that of its mirror reflection in daylight. They and ε are means over polarisations. The film is free-standing and has that mean ε, and the sunlight is AM1.5G. The sphere is far smaller than the wavelength, and a value for a range is a mean over photon energy. The dip is the lowest clear local minimum from 390 to 750 nm, and its place is only rough.", "Local fields would change ε most for light polarised perpendicular to its layers.", "The lowest plasmon is taken as the first energy at which ε₁ rises through zero with an ε₂ under 2, or under 5 if that zero is sharp. The strongest peak of energy loss can lie far higher. Over 8 eV ε₁ often grazes zero, so the plasmon can be many eV wide, and another zero could have counted. Its energy hasn't been tested against measurement."], "values": {"unscreened_plasma_energy_of_free_electrons_eV": 2.94, "least_unscreened_plasma_energy_over_polarisations_eV": 0.74, "polarisation_of_plasmon_and_onset": "across c", "lowest_plasmon_eV": 19.54, "interband_onset_eV": null, "reflectance_percent": {"450 nm": 28, "550 nm": 23, "633 nm": 26, "650 nm": 26}, "permittivity_at_633_nm": {"ε1": 5.5, "ε2": 3.9}, "dip_in_reflectance": {"wavelength_nm": 550, "reflectance_percent": 23}, "interband_ε2": {"0.5 eV": 29, "0.75 eV": 6.6, "1 eV": 8.9, "1.25 eV": 1.1, "1.5 eV": 2.5, "2 eV": 3.7, "3 eV": 4.4, "5 eV": 12}, "colour_CIELAB": {"L*": 56, "a*": 4, "b*": -6, "C*": 7}, "sunlight_absorbed_by_an_opaque_piece_percent": 65, "daylight_through_a_10_nm_film_percent": 66, "width_of_hyperbolic_range_eV": 0.3, "absorption_of_a_small_sphere_in_water_um2_per_um3": {"400 to 700 nm": 7.8, "700 to 1350 nm": 11}, "mean_interband_ε2_from_800_to_2500_nm": 7.5}, "structure": {"cell": {"a": 7.429, "c": 17.785}, "sites": [["Ta", "3a", 0, 0, 0], ["Sb", "9e", 0.5, 0, 0], ["S", "6c", 0, 0, 0.2465], ["S", "18h", 0.1561, 0.8439, 0.0798]], "relaxed_in": "r²SCAN+rVV10", "starting_structure": "a calculated one from the Alexandria database"}, "ground_state": {"method": "r²SCAN+rVV10", "program": "dft", "energy_above_hull_meV_per_atom": 50, "magnetic_order": "none"}, "notes_on_the_results": {"notes": ["The free electrons' plasma energy is 2.94 eV (3.6 across c and 0.7 along c). The plasmon is given for light polarised across c, where the crystal conducts best. That polarisation's ε₁ first rises through zero at 1.37 eV, but with an ε₂ of 3.2 that is too damped to count as a plasmon. With such a loss a zero counts only if its width is under a fifth of its energy, and this one's width is 0.30 eV. The lowest zero that is sharp, or has little loss, is the plasmon at 19.54 eV.", "Up to 8 eV, the mean ε₂ of the transitions between bands has local peaks of 4.3 at 1.8 eV and 14 at 4.8 eV. For light polarised across c, the ε₂ of the transitions between bands is already over 1 at 0.3 eV, the lowest energy that is looked at, so no onset is given. A clear window, in which it stays under 1 just above the plasmon, is looked for only where the plasmon lies under 5 eV.", "At 633 nm, depending on the polarisation, it reflects 25% across c and 27% along c, a contrast of 3 points by the unrounded values.", "Between 0.5 and 5 eV, a small sphere of it in water absorbs with its most prominent peak at 1.25 eV, where its cross-section for each volume is 41 μm² per μm³ and ε is −3.6 + 2.2i for the polarisation that absorbs most. The sphere's plasmon needs ε₁ near −3.5 and a small ε₂.", "From 0.56 eV to 0.86 eV the crystal is hyperbolic: ε₁ is negative for one polarisation and positive for another, and in both larger in size than ε₂. The loss matters least at 0.72 eV, where ε is −30 + 14i across c and 7.5 + 0.52i along c. Its lower end is set by the negative ε₁, and just beyond it ε is −45 + 46i across c. Its upper end is set by the negative ε₁, and just beyond it ε is −13 + 13i across c. The next widest such range is from 1.00 to 1.27 eV."]}, "run_times": {"this_property": ["r²SCAN+rVV10 single point with independent-particle optics (12 atoms, 6×6×6 k-mesh, 85 empty bands): 21 min on 4 vCPUs (AMD EPYC)."]}}